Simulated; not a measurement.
{"formula": "C18H16N4O2S", "space_group": "P1", "property": "effective masses", "method": {"name": "r²SCAN+rVV10 without spin–orbit coupling or phonons, as the bare bands' conductivity masses, averaged over each edge's carriers at 300 K", "program": "The DFT code and BoltzTraP2 26.3.1"}, "notes": ["A carrier's mass is the harmonic mean over directions.", "The distance to the next band is the least at one k-point, among the states within 0.1 eV of the edge.", "Values are capped at 50 mₑ. A heavier mass is only rough, and the interpolation's noise can make it far too light.", "Coordinates of k are in the reciprocal axes of the conventional cell.", "The remaining notes are on the crystal's structure and ground state.", "In a crystal of molecules, the gap in r²SCAN+rVV10 was typically 35 to 45% narrower than by G₀W₀ in our tests."], "structure": {"cell": {"a": 5.96, "b": 7.157, "c": 9.693, "alpha": 101.92, "beta": 92.56, "gamma": 108.37}, "sites": [["C", "1a", 0, 0, 0], ["C", "1a", 0.0085, 0.4557, 0.2708], ["C", "1a", 0.1111, 0.97, 0.2686], ["C", "1a", 0.1319, 0.5272, 0.0157], ["C", "1a", 0.1863, 0.9711, 0.4194], ["C", "1a", 0.2111, 0.5809, 0.6529], ["C", "1a", 0.2435, 0.5195, 0.242], ["C", "1a", 0.2816, 0.0293, 0.1783], ["C", "1a", 0.281, 0.7898, 0.7149], ["C", "1a", 0.3963, 0.524, 0.5995], ["C", "1a", 0.4039, 0.3268, 0.5205], ["C", "1a", 0.5169, 0.8899, 0.7066], ["C", "1a", 0.6592, 0.1058, 0.7558], ["C", "1a", 0.7027, 0.4309, 0.9132], ["C", "1a", 0.816, 0.9326, 0.0793], ["C", "1a", 0.8301, 0.4291, 0.1645], ["C", "1a", 0.873, 0.9181, 0.2162], ["C", "1a", 0.8912, 0.4635, 0.0327], ["H", "1a", 0.0325, 0.4757, 0.6466], ["H", "1a", 0.0546, 0.8524, 0.4555], ["H", "1a", 0.0733, 0.1746, 0.5721], ["H", "1a", 0.1865, 0.5561, 0.9144], ["H", "1a", 0.162, 0.8655, 0.761], ["H", "1a", 0.3568, 0.9448, 0.4268], ["H", "1a", 0.3887, 0.5421, 0.3224], ["H", "1a", 0.4684, 0.0671, 0.2155], ["H", "1a", 0.4424, 0.1466, 0.9112], ["H", "1a", 0.574, 0.5021, 0.9533], ["H", "1a", 0.6323, 0.892, 0.0349], ["H", "1a", 0.6449, 0.3828, 0.1836], ["H", "1a", 0.7332, 0.8658, 0.2813], ["H", "1a", 0.7826, 0.4972, 0.828], ["H", "1a", 0.9637, 0.0201, 0.8943], ["H", "1a", 0.964, 0.4278, 0.3734], ["O", "1a", 0.5796, 0.3175, 0.4599], ["O", "1a", 0.8498, 0.1765, 0.7079], ["N", "1a", 0.2103, 0.164, 0.5153], ["N", "1a", 0.2295, 0.0455, 0.0468], ["N", "1a", 0.3063, 0.5567, 0.1174], ["N", "1a", 0.5718, 0.2168, 0.8541], ["S", "1a", 0.6531, 0.7279, 0.6205]], "relaxed_in": "r²SCAN+rVV10", "starting_structure": "a measured one from the Crystallography Open Database"}, "values": {"electron_mass_mₑ": 7.5, "electron_masses_by_direction_mₑ": {"at 2° from [110]": 3.6, "at 12° from [1−10]": 10, "at 2° from the normal to the ab plane": 35}, "electron_density_of_states_mass_mₑ": 9.1, "effective_density_of_conduction_states_at_300_K_per_cm3": 6.9e+20, "conduction_bottom_at": "near k = (−0.32, 0.19, 0.13)", "distance_to_the_next_conduction_band_eV": 0.79, "hole_mass_mₑ": 4.5, "hole_masses_by_direction_mₑ": {"at 9° from a": 2.0, "at 7° from [011]": 6.0, "at 27° from b": "over 50"}, "hole_density_of_states_mass_mₑ": 6.2, "effective_density_of_valence_states_at_300_K_per_cm3": 3.9e+20, "valence_top_at": "zone-boundary point k = (0.5, −0.5, 0.5)", "distance_to_the_next_valence_band_eV": 0.21}, "ground_state": {"method": "r²SCAN+rVV10", "program": "dft", "energy_above_hull_meV_per_atom": 208, "magnetic_order": "none"}, "notes_on_the_results": {"notes": ["Holes, whose edge lies at the zone-boundary point k = (0.5, −0.5, 0.5): 2.04 mₑ at 9° from a, 6.00 at 7° from [011] and 71 at 27° from b, with a harmonic mean of 4.47. Their density-of-states mass, with all bands and valleys, is 6.22 mₑ. At the edge's own wavevector, the next band lies 0.36 eV lower. Among the states within 0.1 eV of the edge, that vertical distance falls to about 0.21 eV."], "on_the_method": {"known_error": "We have no test on crystals of molecules or on bands as narrow as its electrons' and holes', whose masses depend strongly on the functional, and whose real carriers often hop as small polarons."}}, "run_times": {"this_property": ["r²SCAN+rVV10 single point with band energies, 5 runs (41 atoms, 24 k-points): from 7 s (bands at 1 k-point) to 39 s (bands at 320 k-points) on 16 vCPUs (AMD EPYC), summing to 2.2 min.", "BoltzTraP2, band interpolation and Boltzmann transport (41 atoms, 5 bands, 340 irreducible k-points): 5 s on 4 vCPUs (Intel Xeon).", "Together these used 36 vCPU-minutes."]}}